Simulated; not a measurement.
{"formula": "Sc4Ni3Cu", "space_group": "P4/mmm", "property": "orbital make-up of the electronic states", "method": {"name": "r²SCAN, with Löwdin's projections of the states", "program": "our DFT code", "known_error": "In our tests on 61 crystals, our DFT code and VASP agreed within 0.05 eV on a centre and 1 point on a share nine times in ten, but another choice of orbitals often changes a share by 10 to 60% of itself, and typically moves a centre by 0.1 eV, or by 0.3 for an early metal's d and 0.7 for a metal's p."}, "notes": ["Our DFT code projects the states on free atoms' orbitals, made orthogonal by Löwdin's method, and our own script averages over energy, so counts and shares are approximate.", "A shell's centre is the mean energy of the middle 80% of its filled states, over all its element's atoms, and its marks are the means around their 10% and 90% points. Its count includes its share of the bonds, so a formally empty shell has one too.", "Energies are from the Fermi level, and states are counted down to −12 eV, or −17 for Sc 3d. A shell may have gaps between its marks, so its centre is a mean and needn't be a level. Weight in a distant band can pull a mark far out, and the centre too.", "Densities of states are of both spins, and are converged to about 5%, except beside narrow peaks and in dips. Those at the Fermi level are averaged over about 0.1 eV, so beside a steep edge they take in its tail.", "The rest of the states lies in shells that aren't named, such as most elements' outer s, or in no orbital, as between the atoms. Most metals' empty p shells aren't projected on, so their neighbours' counts and shares take in part of that weight.", "The d shell of Sc is wide enough to take in part of the neighbours' states, so its weight in the filled states and at the Fermi level can be too high."], "structure": {"cell": {"a": 3.173, "c": 12.645}, "sites": [["Sc", "2g", 0, 0, 0.1227], ["Sc", "2g", 0, 0, 0.3686], ["Ni", "1c", 0.5, 0.5, 0], ["Ni", "2h", 0.5, 0.5, 0.2447], ["Cu", "1d", 0.5, 0.5, 0.5]], "relaxed_in": "r²SCAN", "starting_structure": "a calculated one from the Alexandria database"}, "values": {"filled_shells": {"Sc 3d": {"electrons_per_atom": 2.0, "centre_eV": -2.15, "lower_mark_eV": -3.9, "upper_mark_eV": -0.4}, "Ni 3d": {"electrons_per_atom": 8.9, "centre_eV": -2.14, "lower_mark_eV": -2.9, "upper_mark_eV": -1.3}, "Cu 3d": {"electrons_per_atom": 9.7, "centre_eV": -3.33, "lower_mark_eV": -3.8, "upper_mark_eV": -2.6}}, "states_at_the_fermi_level_per_eV_per_atom": 0.61, "mean_states_per_eV_per_atom_in_ranges_from_the_fermi_level": {"−1.5 to 0 eV": 0.61, "−0.3 to 0 eV": 0.6, "0 to 0.3 eV": 0.69, "0 to 1.5 eV": 0.93}, "shares_at_the_fermi_level_percent": {"Sc 3d": 47, "Ni 3d": 24, "Cu 3d": 2, "the rest": 27}, "states_at_the_fermi_level_per_eV_per_atom_of_its_element": {"Sc 3d": 0.57, "Ni 3d": 0.39, "Cu 3d": 0.11}}, "ground_state": {"method": "r²SCAN", "program": "our DFT code", "energy_above_hull_meV_per_atom": 0, "magnetic_order": "none"}, "notes_on_the_results": {"notes": ["Within 1.5 eV of the Fermi level the density of states, per eV and atom and averaged over about 0.1 eV, is highest (1.87) at +1.15 eV. It stays above half of that from +0.73 to +1.28 eV. Within 1.5 eV of the Fermi level it is lowest (0.30) at +1.45 eV."]}, "run_times": {"this_property": ["Our DFT code, r²SCAN single point with density of states (8 atoms, 363 k-points, 2,646-point k-mesh for the density of states): 14 s on 16 vCPUs (AMD EPYC)."]}}